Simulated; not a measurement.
{"guest": "O", "face": "Ru(10-10)", "about": "O on the face and between the atoms under it. That bears on whether it gathers at the face of a growing film of Ru, or is buried in it.", "coverage": "10 O atoms in the cell, or 14.4 on each nm². One goes under the face while the others stay on their sites.", "method": "Plane-wave PAW DFT in VASP 6.6.1, with its usual datasets at 450 eV. rev-vdW-DF2 made the structures, from the proposals of the learned potential PET-MAD. RPBE, BEEF-vdW and r²SCAN+rVV10 are single points on those, with all lengths scaled to each one's own lattice. The face is an ideal one, in a small cell with no other defect, and energies are electronic unless they say otherwise. The slab is Ru60, 10.0 Å thick with its lowest 18 atoms held, in a cell of 0.69 nm² by 23.7 Å. Its k-mesh is 3×3 for structures and 4×4 shifted for energies, which are extrapolated from a Gaussian smearing of 0.2 eV, and have a dipole correction. The slab's runs have no spin, and each state was tested for a magnet from one start in rev-vdW-DF2. Against rev-vdW-DF2's, lengths are +0.9% in RPBE, +0.8% in BEEF-vdW, -0.3% in r²SCAN+rVV10. A depth is measured from the surface that a ball of radius 4 Å traces as it rolls over the film's nuclei. An atom is on the face where that is negative, shallow down to 2.15 Å, and deep from there to 4.3 Å.", "search": "PET-MAD relaxed 64 layers on the lone atom's sites, and DFT 3 of them. The layer is the lowest whose atoms all stay apart and on the face. The atom that goes under is PET-MAD's most weakly bound, among those whose removal moves no other by over 0.9 Å, if there are any. PET-MAD relaxed 187 starts of that atom, on the face and under it, and found 35 minima that leave the other atoms on their sites. DFT relaxed the lowest few of each zone. A zone's state is the lowest that ended there. Any structure in which whole planes of the film had slid was set aside, even if lower, since these values are for the unfaulted film. PET-MAD then tried 96 bands between near minima, and 48 pushes of the atom. A top is the highest saddle that DFT converged on the lowest route that was found between two states, and was followed down on both sides. A route may begin at any site on the face whose depth is less than −0.8 Å, since moves along the face are taken to be easier. A lower state or route may exist, and a hop this near the face needn't have the bulk's barrier.", "known_errors": ["Our check against measurements, mostly quoted ones, had only lone atoms in pure metals, with no halogen and only two on a lattice site. It added the interstitials' zero-point energies. For the deepest H's energy against the enthalpy of solution in the bulk, in 14 cases (H), rev-vdW-DF2 was off by a mean 0.11 eV (24% of their mean size), and by 21% in the changes between them, which met our mark. The first figure is 42% in RPBE, 52% in BEEF-vdW and 23% in r²SCAN+rVV10. For the face's state against the deepest, beside the enthalpy of segregation, in 15 cases (C, S, Si and H), rev-vdW-DF2 was off by a mean 0.29 eV (23% of their mean size), and by 56% in the changes between them, which missed our mark. The first figure is 25% in RPBE, 25% in BEEF-vdW and 30% in r²SCAN+rVV10. Those on a lattice site were off by 0.70 eV (50%) and 0.75 eV (79%), against measurements that we had marked beforehand as weak.", "For the barriers against measured ones, most of which are of diffusion in the bulk and were set beside the inner hop's, in 15 cases (C, H, N and O), rev-vdW-DF2 was off by a mean 0.24 eV (18% of their mean size), and by 34% in the changes between them, which missed our mark. The first figure is 17% in RPBE, 19% in BEEF-vdW and 19% in r²SCAN+rVV10.", "In random samples, the differences between a case's states and tops moved by a mean 0.01 eV (1% of their mean size) and at most 0.10 eV, in 174 cases, with two more k-points each way in rev-vdW-DF2. Lone atoms' formation energies then moved by a mean 0.01 eV (1% of their mean size) and at most 0.14 eV, in 171 cases. The Bader charges' grid wasn't tested.", "Our DFT code, a second code with its own datasets, differed on the energies between states and tops by a mean 0.02 eV (1% of their mean size) and at most 0.14 eV, in 122 cases, and in r²SCAN+rVV10 by a mean 0.02 eV (1% of their mean size) and at most 0.15 eV, in 122 cases. It didn't repeat the formation energies.", "On lattice sites, a larger slab moved those differences in rev-vdW-DF2 by a mean 0.11 eV (13% of their mean size) and at most 0.53 eV, in 18 cases, and the formation energies by a mean 0.09 eV (5% of their mean size) and at most 0.59 eV, in 20 cases.", "Between the atoms, a larger slab moved those differences in rev-vdW-DF2 by a mean 0.08 eV (4% of their mean size) and at most 0.37 eV, in 9 cases, and the formation energies by a mean 0.05 eV (4% of their mean size) and at most 0.20 eV, in 9 cases.", "With three times the starts, on the same potential, 1 of 119 states and 1 of 15 tops were new or over 0.05 eV lower."], "states": {"on the face": {"mean_formation_energy_eV": {"from": "H2O less H2, in the gas", "rev-vdW-DF2": 0.26, "RPBE": 0.68, "BEEF-vdW": 0.47, "r²SCAN+rVV10": 0.28, "range": "0.42 eV, 99% of their mean size", "signs": "agree"}, "in_rev-vdW-DF2": {"depth_Å": -0.83, "height_over_the_clean_face's_outermost_atoms_Å": 0.5, "nearest_neighbours_Å": {"Ru": [1.84, 1.94, 1.95]}, "nearest_other_guest_Å": 2.36, "bader_charge_e": -0.77, "largest_move_of_a_film_atom_Å": 0.65, "strain_energy_of_the_film_without_its_guests_on_the_structures_mesh_eV": 2.0, "wavenumbers_cm-1": "440 568 761", "it_and_its_neighbours_Å": "O 0.00 0.00 0.50; Ru 0.00 1.84 0.56; Ru 1.40 -0.66 -0.67; Ru -1.41 -0.66 -0.67; O 4.06 1.21 1.67; O -2.73 3.99 0.86; O 2.72 3.98 0.86; O 0.00 3.91 0.85; O 1.50 1.63 1.74; O -1.50 1.63 1.74; O 4.06 -1.62 1.01; O 1.42 -1.81 1.05; O -1.42 -1.80 1.05"}}, "shallow": {"energy_over_that_on_the_face_eV": {"rev-vdW-DF2": 0.03, "RPBE": 0.03, "BEEF-vdW": 0.0, "r²SCAN+rVV10": 0.0, "range": "0.03 eV, of values near zero", "signs": "too near zero to tell"}, "in_rev-vdW-DF2": {"depth_Å": 0.17, "height_over_the_clean_face's_outermost_atoms_Å": -0.5, "nearest_neighbours_Å": {"Ru": [1.93, 1.95, 1.96, 1.96], "O": [2.35]}, "nearest_other_guest_Å": 2.35, "bader_charge_e": -0.95, "largest_move_of_a_film_atom_Å": 0.54, "strain_energy_of_the_film_without_its_guests_on_the_structures_mesh_eV": 3.05, "wavenumbers_cm-1": "575 590 678", "it_and_its_neighbours_Å": "O 0.00 0.00 -0.50; Ru 0.00 1.93 -0.63; Ru 0.00 -0.61 -2.36; Ru 1.53 -0.78 0.46; Ru -1.53 -0.78 0.46; O 0.00 -0.91 1.67; O 2.78 -0.92 1.80; O -4.06 1.93 0.92; O 1.36 1.99 0.88; O -1.35 1.99 0.88; O -2.78 -0.92 1.80; O 2.77 -3.61 1.08; O 0.00 -3.75 1.02; O -2.77 -3.61 1.08"}}, "deep": {"energy_over_that_on_the_face_eV": {"rev-vdW-DF2": 0.93, "RPBE": 0.9, "BEEF-vdW": 0.89, "r²SCAN+rVV10": 0.9, "range": "0.04 eV, 4% of their mean size", "signs": "agree"}, "in_rev-vdW-DF2": {"depth_Å": 2.79, "height_over_the_clean_face's_outermost_atoms_Å": -2.93, "nearest_neighbours_Å": {"Ru": [1.91, 1.92, 1.92, 1.93]}, "nearest_other_guest_Å": 4.88, "bader_charge_e": -0.92, "largest_move_of_a_film_atom_Å": 0.41, "strain_energy_of_the_film_without_its_guests_on_the_structures_mesh_eV": 3.34, "wavenumbers_cm-1": "596 609 704", "it_and_its_neighbours_Å": "O 0.00 0.00 -2.93; Ru 0.00 -1.91 -2.97; Ru 1.52 0.73 -2.00; Ru -1.52 0.73 -2.00; Ru 0.00 0.67 -4.74; O -1.34 0.28 1.75; O 0.00 3.09 1.01; O -2.74 3.07 0.97; O 2.74 3.07 0.97; O 4.06 0.31 1.63; O 1.34 0.27 1.75; O -1.37 -2.53 1.07; O -4.06 -2.51 1.07; O 1.37 -2.53 1.06"}}}, "barriers": {"rates": "By transition-state theory for one atom, at kT/h over the highest in free energy of the top and the two states, with no tunnelling or count of equivalent paths. Only that atom vibrates, harmonically and as in rev-vdW-DF2, with modes under 50 cm⁻¹ raised to that. At a top it has the two modes across its own motion.", "°C": [200, 300, 400], "from the face to the shallow state": {"route": "PET-MAD's route has 4 saddles, of which DFT tried the highest 3. DFT tried the tops of 2 routes.", "inward": {"barrier_eV": {"rev-vdW-DF2": 0.9, "RPBE": 0.82, "BEEF-vdW": 0.65, "r²SCAN+rVV10": 0.8, "range": "0.25 eV, 32% of their mean size"}, "rev-vdW-DF2_zero_point_change_to_the_top_eV": -0.04, "rev-vdW-DF2_prefactor_at_300_°C_per_s": "9.2e+12", "log10_rate_constant_per_s": {"rev-vdW-DF2": [3.8, 5.4, 6.6], "RPBE": [4.6, 6.1, 7.1], "BEEF-vdW": [6.4, 7.6, 8.4], "r²SCAN+rVV10": [4.8, 6.3, 7.3], "range": [2.6, 2.2, 1.8]}}, "outward": {"barrier_eV": {"rev-vdW-DF2": 0.87, "RPBE": 0.8, "BEEF-vdW": 0.66, "r²SCAN+rVV10": 0.8, "range": "0.21 eV, 27% of their mean size"}, "rev-vdW-DF2_zero_point_change_to_the_top_eV": -0.05, "rev-vdW-DF2_prefactor_at_300_°C_per_s": "1.0e+13", "log10_rate_constant_per_s": {"rev-vdW-DF2": [4.2, 5.8, 6.9], "RPBE": [4.9, 6.4, 7.4], "BEEF-vdW": [6.4, 7.6, 8.5], "r²SCAN+rVV10": [4.9, 6.4, 7.4], "range": [2.2, 1.8, 1.6]}}, "top_in_rev-vdW-DF2": {"depth_Å": 0.64, "height_over_the_clean_face's_outermost_atoms_Å": -0.41, "nearest_neighbours_Å": {"Ru": [1.98, 1.99, 2.07, 2.12, 2.31], "O": [2.37]}, "nearest_other_guest_Å": 2.37, "bader_charge_e": -0.96, "largest_move_of_a_film_atom_Å": 1.26, "strain_energy_of_the_film_without_its_guests_on_the_structures_mesh_eV": 4.79, "wavenumbers_cm-1": "504 609", "it_and_its_neighbours_Å": "O 0.00 0.00 -0.41; Ru 0.31 -0.15 -2.36; Ru 1.77 -0.37 0.41; Ru -1.26 0.00 1.23; Ru 0.36 2.07 -0.68; Ru 0.32 -2.26 -0.74; O 0.43 -0.37 1.89; O 3.04 -0.52 1.75; O -3.74 2.32 0.91; O 1.65 2.33 0.90; O -1.05 1.97 0.86; O -2.68 -0.59 2.04; O 3.07 -3.38 1.01; O 0.32 -3.21 1.05; O -2.36 -3.26 1.07"}, "minima_on_its_two_sides_in_rev-vdW-DF2": {"outer": {"is": "shallow", "depth_Å": 0.5, "eV_against_the_top_on_the_structures_mesh": -0.26}, "inner": {"is": "shallow", "depth_Å": 0.17, "eV_against_the_top_on_the_structures_mesh": -0.87}}}, "from the shallow state to the deep state": {"route": "PET-MAD's route has 7 saddles, of which DFT tried the highest 4. DFT tried the tops of 3 routes.", "inward": {"barrier_eV": {"rev-vdW-DF2": 2.24, "RPBE": 2.14, "BEEF-vdW": 2.12, "r²SCAN+rVV10": 2.32, "range": "0.20 eV, 9% of their mean size"}, "rev-vdW-DF2_zero_point_change_to_the_top_eV": -0.03, "rev-vdW-DF2_prefactor_at_300_°C_per_s": "8.7e+12", "log10_rate_constant_per_s": {"rev-vdW-DF2": [-10.6, -6.5, -3.6], "RPBE": [-9.6, -5.6, -2.8], "BEEF-vdW": [-9.3, -5.4, -2.7], "r²SCAN+rVV10": [-11.5, -7.2, -4.2], "range": [2.2, 1.8, 1.5]}}, "outward": {"barrier_eV": {"rev-vdW-DF2": 1.33, "RPBE": 1.27, "BEEF-vdW": 1.22, "r²SCAN+rVV10": 1.41, "range": "0.19 eV, 15% of their mean size"}, "rev-vdW-DF2_zero_point_change_to_the_top_eV": -0.03, "rev-vdW-DF2_prefactor_at_300_°C_per_s": "9.1e+12", "log10_rate_constant_per_s": {"rev-vdW-DF2": [-0.9, 1.5, 3.3], "RPBE": [-0.3, 2.1, 3.7], "BEEF-vdW": [0.3, 2.5, 4.1], "r²SCAN+rVV10": [-1.8, 0.8, 2.7], "range": [2.1, 1.7, 1.4]}}, "top_in_rev-vdW-DF2": {"depth_Å": 2.45, "height_over_the_clean_face's_outermost_atoms_Å": -2.86, "nearest_neighbours_Å": {"Ru": [1.88, 1.9, 1.9, 2.32]}, "nearest_other_guest_Å": 4.28, "bader_charge_e": -0.94, "largest_move_of_a_film_atom_Å": 0.63, "strain_energy_of_the_film_without_its_guests_on_the_structures_mesh_eV": 3.73, "wavenumbers_cm-1": "611 734", "it_and_its_neighbours_Å": "O 0.00 0.00 -2.86; Ru 0.00 1.55 -1.78; Ru 1.53 -1.11 -3.07; Ru -1.53 -1.11 -3.06; Ru 0.00 -0.87 -0.70; O 0.00 0.88 1.84; O 1.43 3.77 1.04; O -1.43 3.77 1.04; O 4.06 3.68 0.94; O -2.75 0.90 1.74; O 2.75 0.90 1.73; O 0.00 -1.89 0.98; O -2.74 -1.89 1.07; O 2.74 -1.89 1.07"}, "minima_on_its_two_sides_in_rev-vdW-DF2": {"outer": {"is": "shallow", "depth_Å": 1.74, "eV_against_the_top_on_the_structures_mesh": -2.01}, "inner": {"is": "deep", "depth_Å": 3.29, "eV_against_the_top_on_the_structures_mesh": -0.85}}}}, "doubts": ["Some of these results are doubtful; see the notes after them."], "notes_on_the_results": {"doubts": ["The state on the face isn't the lowest that was found. A structure with one of the film's atoms moved by over 1.5 Å lies 0.27 eV lower, in rev-vdW-DF2 on the structures' mesh, and such structures weren't sought for themselves."]}, "run_times": ["rev-vdW-DF2 single points on a crystal at several volumes in VASP (2 atoms): 370 s on 16 vCPUs (AMD EPYC).", "RPBE single points on a crystal at several volumes in VASP (2 atoms): 45 s on 16 vCPUs (AMD EPYC).", "BEEF-vdW single points on a crystal at several volumes in VASP (2 atoms): 384 s on 16 vCPUs (AMD EPYC).", "r²SCAN+rVV10 single points on a crystal at several volumes in VASP (2 atoms): 132 s on 16 vCPUs (AMD EPYC).", "a search with the learned potential PET-MAD, 9 runs (60 to 70 atoms): 6 to 10,301 s each on 16 vCPUs (AMD EPYC, Intel Xeon).", "rev-vdW-DF2 relaxation of a slab in VASP, with the learned potential PET-MAD choosing the steps, 18 runs (60 to 70 atoms): 1,422 to 4,134 s each on 16 vCPUs (AMD EPYC, Intel Xeon).", "rev-vdW-DF2 single point on a slab in VASP, with Bader's charges by critic2, 8 runs (60 to 70 atoms): 1,011 to 1,628 s each on 16 vCPUs (AMD EPYC, Intel Xeon).", "RPBE, BEEF-vdW and r²SCAN+rVV10 single points on a slab in VASP, 6 runs (60 to 70 atoms): 2,669 to 7,298 s each on 16 vCPUs (AMD EPYC, Intel Xeon).", "rev-vdW-DF2 test for spin in VASP (60 atoms): 1,815 s on 16 vCPUs (AMD EPYC).", "rev-vdW-DF2 test for spin, force constants of a guest, and single point without it in VASP, 5 runs (70 atoms): 3,958 to 7,547 s each on 16 vCPUs (AMD EPYC, Intel Xeon).", "rev-vdW-DF2 search for a saddle in VASP, with the learned potential PET-MAD choosing the steps, 10 runs (70 atoms): 3,802 to 7,522 s each on 16 vCPUs (AMD EPYC, Intel Xeon).", "rev-vdW-DF2 relaxations from a saddle's two sides in VASP, with the learned potential PET-MAD choosing the steps, 3 runs (70 atoms): 4,719 to 8,474 s each on 16 vCPUs (AMD EPYC, Intel Xeon).", "rev-vdW-DF2 band between two minima in VASP, with the learned potential PET-MAD choosing the steps (70 atoms): 3,595 s on 32 vCPUs (AMD EPYC).", "rev-vdW-DF2 relaxation of a molecule, and its single points in four functionals, in VASP, 2 runs (2 to 3 atoms): 132 to 209 s each on 16 vCPUs (AMD EPYC)."]}